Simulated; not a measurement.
{"conductor": "HfN (rock salt)", "boundary": "Σ3 (110)/(114)[1-10] asymmetric tilt boundary", "disorientation_deg": 60.0, "series": ["The resistance of grain boundaries in HfN (rock salt): the misorientation of the (111) twin, on other planes through [1-10]", "The resistance of the Σ3 (110)/(114)[1-10] asymmetric tilt boundary in cubic conductors"], "method": "Landauer transmission at zero bias between two semi-infinite perfect crystals, from plane-wave PAW DFT in our DFT code, in r²SCAN, PBEsol and LAK (the meta-GGA of Lebeda, Aschebrock and Kümmel), all on one structure. The junction's potential comes from a slab of 372 atoms, with about 15 Å or more of each crystal, k-points that span 57 Å or more, Fermi–Dirac occupations at 300 K and no search for lower electronic states. Each crystal's potential comes from a bulk run of its own. The plane waves fade out smoothly around 510 eV in r²SCAN, 480 eV in PBEsol and 570 eV in LAK. The conductance per area, G, is averaged over the electrons' energies at 300 K, with the atoms at rest, and is summed over 309 inequivalent k-points in r²SCAN, which the program refined. With G₁ and G₂ the perfect crystals' ballistic conductances, the specific resistance is 1/G − (1/G₁ + 1/G₂)/2, a formula that takes the arriving electrons' directions to be randomised. 1 fΩ m² is 10⁻¹⁵ Ω m². In r²SCAN, PBEsol and LAK we left out the program's second self-consistent run, at 300 K and on refined k-points.", "structure_found_by": "The clean boundary is flat, ordered and at 0 K. 810 trials on interatomic potentials, ranked by the learned potential PET-MAD, proposed its forms, at the crystal's own composition. r²SCAN relaxed the best in a periodic bicrystal, whose boundaries are about 14 Å apart, and this is the lowest that ended soundly, or the simplest that ties with it. It was then set between two perfect crystals at r²SCAN's lattice, which were held at the offset of that bicrystal's grains, and r²SCAN relaxed the 21 Å between them again, in a slab with about 7 Å or more of each.", "tests": "On 15 ordered grain boundaries in 11 conductors, 25 Å of each crystal in the slab changed the resistance by at most 0.5%. Relaxing a region about 10 Å thicker around each of those boundaries changed its resistance by at most 2%. As a second code, SIESTA with TBtrans repeated 200 of our smaller ordered boundaries in PBEsol, on the same structures and by the same formula. Of those, 95 had a guest, and 183 were drawn at random. It gave no result on 2 more. Our DFT code's whole resistance differed from SIESTA's by a median 1.3%, and by at most 20%.", "lab_check": "We found no usable measurement of the resistance of a boundary or fault in such a compound. On elemental metals' clean boundaries this method missed its lab check, as in earlier studies, since real polycrystals resisted up to several times as much.", "doubts": ["Some of these results are doubtful; see the notes after them."], "results": {"r²SCAN": {"specific_resistance_fOhm_m2": 1.81, "conductance_per_fOhm_m2": 0.3711, "perfect_crystal's_ballistic_conductance_per_fOhm_m2": {"lower grain": 1.16, "upper grain": 1.11}, "percent_of_channels_reflected": {"lower grain": 67.9, "upper grain": 66.5}, "percent_that_must_reflect_for_want_of_a_channel_at_the_same_wavevector_of_this_cell": {"lower grain": 8.0, "upper grain": 4.0}, "program's_estimate_of_the_k_sum's_error_in_the_conductance_percent": 0.3}, "PBEsol": {"specific_resistance_fOhm_m2": 1.64, "conductance_per_fOhm_m2": 0.3963, "perfect_crystal's_ballistic_conductance_per_fOhm_m2": {"lower grain": 1.16, "upper grain": 1.11}, "percent_of_channels_reflected": {"lower grain": 65.9, "upper grain": 64.4}, "percent_that_must_reflect_for_want_of_a_channel_at_the_same_wavevector_of_this_cell": {"lower grain": 8.0, "upper grain": 4.0}, "program's_estimate_of_the_k_sum's_error_in_the_conductance_percent": 0.3}, "LAK": {"specific_resistance_fOhm_m2": 1.91, "conductance_per_fOhm_m2": 0.3578, "perfect_crystal's_ballistic_conductance_per_fOhm_m2": {"lower grain": 1.15, "upper grain": 1.1}, "percent_of_channels_reflected": {"lower grain": 68.8, "upper grain": 67.6}, "percent_that_must_reflect_for_want_of_a_channel_at_the_same_wavevector_of_this_cell": {"lower grain": 8.0, "upper grain": 4.0}, "program's_estimate_of_the_k_sum's_error_in_the_conductance_percent": 0.4}, "PBEsol+SOC": {"no_result": "It ran out of memory."}}, "range_across_methods_as_percent_of_their_mean": 14.7, "resistivity_that_one_such_boundary_across_a_line_every_10_nm_would_add_uOhm_cm": {"r²SCAN": 18.1, "PBEsol": 16.4, "LAK": 19.1}, "copper_calculated_likewise": {"boundary": "Σ5 (210)[001] symmetric tilt boundary", "specific_resistance_fOhm_m2": {"r²SCAN": 0.142, "PBEsol": 0.14, "LAK": 0.146}, "this_boundary's_over_that": {"r²SCAN": 13, "PBEsol": 12, "LAK": 13}}, "the_boundary": {"about": "In r²SCAN, for the clean boundary in the periodic bicrystal. A bond joins unlike atoms within 2.83 Å. An atom is disturbed if its neighbours lie, as a root mean square, over a tenth of the shortest bond from their places in either grain.", "lattice_constants_A": [4.525, 4.525, 4.525], "energy_J_m2": 0.827, "excess_volume_A3_per_A2": 0.51, "repeat's_area_A2": 86.9, "the_boundary's_plane_is": "no mirror or glide plane", "disturbed_atoms_per_nm2": 59.9, "net_bonds_missing_per_nm2": 13.8, "shortest_distances_A": {"bicrystal": {"Hf–Hf": 3.03, "Hf–N": 2.11, "N–N": 2.74}, "bulk": {"Hf–Hf": 3.2, "Hf–N": 2.26, "N–N": 3.2}}}, "its_electrons": {"method": "r²SCAN", "percent_reflected_at_0.15_eV_below_the_Fermi_level_at_it_and_0.15_eV_above": [68, 67, 66], "least_and_most_Bader_charge_e": {"between_the_crystals": {"N": [-2.04, -1.83], "Hf": [1.35, 2.17]}, "in_the_lower_crystal": {"N": -2.03, "Hf": 2.02}}}, "structure": {"repeat_in_the_plane_A": [[6.3998, 0.0, 0.0], [3.1999, 13.576, 0.0]], "lower_crystal": {"fills_the_heights_below_A": 3.662, "vectors_A": [[-3.1999, 0.0, 0.0], [0.0, -4.5253, 0.0], [1.5999, 2.2627, 1.5999]], "atoms_A": [["Hf", 7.2, 10.182, 6.062], ["N", 7.2, 7.919, 9.262]]}, "atoms_between_A": [["N", 2.395, 1.129, 4.455], ["N", 5.601, 10.184, 4.464], ["N", 5.602, 5.659, 4.452], ["N", 5.604, 1.129, 4.455], ["N", 2.398, 10.184, 4.464], ["N", 2.398, 5.659, 4.452], ["Hf", 5.599, 7.92, 4.482], ["Hf", 5.597, 3.392, 4.479], ["Hf", 8.797, 12.447, 4.486], ["Hf", 2.401, 7.92, 4.482], ["Hf", 2.402, 3.392, 4.479], ["Hf", 5.602, 12.447, 4.486], ["N", 4.0, 3.391, 6.071], ["N", 7.2, 12.455, 6.073], ["N", 7.2, 7.913, 6.053], ["N", 0.8, 3.389, 6.071], ["N", 4.0, 12.454, 6.081], ["N", 4.0, 7.913, 6.058], ["Hf", 7.2, 10.189, 6.069], ["Hf", 7.2, 5.645, 6.037], ["Hf", 0.8, 1.137, 6.054], ["Hf", 4.0, 10.187, 6.064], ["Hf", 4.0, 5.65, 6.031], ["Hf", 4.0, 1.137, 6.033], ["Hf", 2.4, 3.385, 7.648], ["Hf", 5.599, 3.385, 7.648], ["Hf", 2.397, 7.935, 7.646], ["N", 5.591, 10.196, 7.665], ["N", 2.409, 10.196, 7.665], ["Hf", 5.602, 7.935, 7.646], ["N", 5.602, 5.657, 7.659], ["Hf", 8.792, 12.45, 7.673], ["N", 5.621, 1.127, 7.689], ["N", 2.398, 5.657, 7.659], ["N", 2.379, 1.127, 7.689], ["Hf", 5.608, 12.45, 7.673], ["N", 4.0, 3.374, 9.227], ["N", 0.8, 3.38, 9.234], ["Hf", 7.2, 10.192, 9.24], ["Hf", 4.0, 1.179, 9.258], ["Hf", 4.0, 10.197, 9.258], ["Hf", 4.0, 5.614, 9.259], ["N", 4.0, 7.904, 9.257], ["Hf", 7.2, 5.617, 9.267], ["N", 7.2, 7.901, 9.258], ["N", 4.0, 12.466, 9.278], ["N", 7.2, 12.473, 9.296], ["Hf", 0.8, 1.159, 9.395], ["N", 5.595, 5.699, 10.792], ["N", 2.405, 5.699, 10.792], ["N", 5.543, 1.131, 10.847], ["Hf", 5.603, 7.889, 10.837], ["Hf", 2.397, 7.889, 10.837], ["N", 2.457, 1.131, 10.847], ["N", 2.399, 10.19, 10.863], ["N", 5.6, 10.19, 10.862], ["Hf", 5.588, 12.531, 10.898], ["Hf", 8.812, 12.531, 10.897], ["Hf", 2.4, 3.402, 10.913], ["Hf", 5.599, 3.402, 10.913], ["N", 4.0, 7.89, 12.371], ["N", 7.2, 7.947, 12.386], ["Hf", 7.2, 5.618, 12.439], ["Hf", 7.2, 10.186, 12.448], ["Hf", 4.0, 5.553, 12.466], ["N", 4.0, 12.324, 12.475], ["Hf", 4.0, 10.11, 12.462], ["N", 7.2, 12.525, 12.477], ["Hf", 4.0, 1.157, 12.6], ["N", 2.361, 4.047, 13.007], ["N", 5.639, 4.047, 13.007], ["Hf", 0.8, 2.414, 13.481], ["N", 2.408, 10.138, 13.958], ["N", 5.592, 10.138, 13.959], ["Hf", 5.598, 7.818, 14.026], ["Hf", 2.401, 7.818, 14.026], ["N", 2.401, 1.052, 14.035], ["N", 5.599, 1.052, 14.035], ["Hf", 5.513, 12.486, 14.04], ["Hf", 8.886, 12.486, 14.04], ["N", 7.2, 6.232, 14.63], ["N", 4.0, 6.243, 14.633], ["Hf", 2.415, 4.688, 15.02], ["Hf", 5.585, 4.689, 15.021], ["N", 0.8, 3.206, 15.529], ["Hf", 7.2, 10.047, 15.579], ["N", 4.0, 12.322, 15.574], ["Hf", 4.0, 10.049, 15.605], ["N", 4.0, 3.27, 15.733], ["Hf", 2.484, 1.729, 16.073], ["Hf", 5.515, 1.73, 16.073], ["N", 5.588, 8.493, 16.217], ["N", 2.412, 8.493, 16.217], ["Hf", 7.2, 7.023, 16.674], ["Hf", 4.0, 7.007, 16.693], ["N", 4.0, 0.29, 16.753], ["Hf", 5.573, 12.325, 17.17], ["Hf", 8.826, 12.325, 17.17], ["N", 2.397, 5.517, 17.225], ["N", 5.603, 5.517, 17.225], ["Hf", 7.2, 3.984, 17.751], ["N", 7.2, 10.835, 17.768], ["N", 4.0, 10.746, 17.823], ["Hf", 4.0, 4.007, 17.819], ["Hf", 5.605, 9.319, 18.27], ["Hf", 2.395, 9.319, 18.27], ["N", 5.586, 2.516, 18.277], ["N", 2.414, 2.516, 18.277], ["Hf", 0.8, 1.015, 18.808], ["N", 7.2, 7.796, 18.806], ["Hf", 4.0, 1.011, 18.833], ["N", 4.0, 7.801, 18.816], ["N", 8.774, 13.069, 19.355], ["N", 5.625, 13.069, 19.355], ["Hf", 2.39, 6.282, 19.398], ["Hf", 5.609, 6.282, 19.398], ["Hf", 4.0, 11.6, 19.873], ["Hf", 7.2, 11.576, 19.887], ["N", 7.2, 4.765, 19.881], ["N", 4.0, 4.782, 19.919], ["N", 5.598, 10.063, 20.411], ["N", 2.402, 10.063, 20.411], ["Hf", 2.39, 3.261, 20.418], ["Hf", 5.61, 3.261, 20.418], ["N", 0.8, 1.767, 20.977], ["N", 4.0, 1.771, 20.983], ["Hf", 7.2, 8.537, 20.971], ["Hf", 4.0, 8.55, 20.968], ["N", 5.595, 7.05, 21.508], ["N", 2.404, 7.05, 21.508], ["Hf", 5.605, 0.261, 21.501], ["Hf", 2.394, 0.261, 21.501], ["N", 4.0, 12.315, 22.007], ["N", 7.2, 12.326, 22.008], ["Hf", 4.0, 5.542, 22.025], ["Hf", 7.2, 5.541, 22.027], ["N", 5.599, 4.026, 22.559], ["N", 2.401, 4.026, 22.559], ["Hf", 8.799, 10.819, 22.567], ["Hf", 5.6, 10.819, 22.566], ["N", 4.0, 9.312, 23.102], ["N", 7.2, 9.314, 23.1], ["Hf", 4.0, 2.519, 23.106], ["Hf", 0.8, 2.529, 23.112], ["N", 5.601, 1.019, 23.644], ["N", 2.398, 1.019, 23.644], ["Hf", 2.397, 7.801, 23.622], ["Hf", 5.602, 7.801, 23.622], ["N", 4.0, 6.294, 24.17], ["N", 7.199, 6.292, 24.167], ["Hf", 7.199, 13.068, 24.142], ["Hf", 4.0, 13.071, 24.137]], "upper_crystal": {"fills_the_heights_above_A": 24.433, "vectors_A": [[3.1999, 0.0, 0.0], [0.0, 13.576, 0.0], [-1.5999, 5.2796, 0.5333]], "atoms_A": [["Hf", 10.399, 17.607, 17.767], ["N", 10.399, 15.344, 20.967]]}}, "notes_on_the_results": {"doubts": ["Its disturbed atoms lie in separate layers, or spread over more than 9 Å, so it may include a fault beside the named boundary, and its values are those of the whole.", "Few or none of the search's random starts led straight to this form, so a lower one may well exist.", "In the transmission's longer slab r²SCAN leaves a force of 0.33 eV/Å on a relaxed atom."]}, "run_times": ["r²SCAN relaxation between two leads, in our DFT code, in which at least one calculation stopped for want of memory: 2,139 s on 32 vCPUs (Intel Xeon).", "r²SCAN relaxation between two leads, in our DFT code (252 atoms): 2,677 s on 32 vCPUs (Intel Xeon).", "r²SCAN transmission in our DFT code (372 atoms): 744 s on one H100.", "PBEsol transmission in our DFT code (372 atoms): 587 s on one H100.", "LAK transmission in our DFT code (372 atoms): 940 s on one H100.", "transmission in our DFT code, with no result as it ran out of memory, 3 runs: 5 to 12 s each on one H100.", "PBEsol+SOC transmission in our DFT code, in which at least one calculation stopped for want of memory, 3 runs: 4 to 6 s each on 32 vCPUs (Intel Xeon)."]}